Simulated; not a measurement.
{"formula": "BaSrS2", "space_group": "R-3m", "property": "electric field gradients and quadrupole couplings", "method": {"name": "r²SCAN+rVV10", "program": "dft", "known_error": "In our tests on 74 crystals, 83 quadrupole couplings of various elements lay typically 10% from the measured ones, and within 25% four times in five, though small ones can be far off."}, "notes": ["The gradients are for atoms at rest. Vzz is the tensor's principal value of largest size. A coupling is the size of eQVzz/h, for the isotope's tabulated quadrupole moment Q (Stone, IAEA, INDC(NDS)-0833, 2021).", "The remaining notes are on the crystal's structure and ground state.", "The gap in r²SCAN+rVV10 is typically 20 to 30% too narrow, by our tests."], "values": {"sites": {"Ba": {"Vzz_1e21_V_per_m2": -2.74, "asymmetry": 0.0, "isotope": "137Ba", "quadrupole_coupling_size_MHz": 15.6, "highest_NQR_line_MHz": 7.81}, "Sr": {"Vzz_1e21_V_per_m2": 1.08, "asymmetry": 0.0, "isotope": "87Sr", "quadrupole_coupling_size_MHz": 7.99, "highest_NQR_line_MHz": 1.33}, "S": {"Vzz_1e21_V_per_m2": -0.096, "asymmetry": 0.0, "Vzz_axis": "along c", "isotope": "33S", "quadrupole_coupling_size_MHz": 0.161, "highest_NQR_line_MHz": 0.08}}}, "structure": {"cell": {"a": 4.382, "c": 21.543}, "sites": [["Ba", "3a", 0, 0, 0], ["Sr", "3b", 0, 0, 0.5], ["S", "6c", 0, 0, 0.2453]], "relaxed_in": "r²SCAN+rVV10", "starting_structure": "a calculated one from the Alexandria database"}, "ground_state": {"method": "r²SCAN+rVV10", "program": "dft", "energy_above_hull_meV_per_atom": 13, "magnetic_order": "none"}, "notes_on_the_results": {"notes": ["By Löwdin's projections, S's p orbital along the axis of Vzz holds 1.61 electrons, and the two across it 1.62 each on average. These counts move charge from anions to cations, so they compare only between sites with like neighbours, and to about 0.03 electron. In our tests an imbalance of under 0.2 electron followed the gradient poorly."]}, "run_times": {"this_property": ["r²SCAN+rVV10 single point with electric field gradients (4 atoms, 392 k-points): 6 s on 4 vCPUs (AMD EPYC).", "r²SCAN+rVV10 single point (4 atoms, 392 k-points): 7 s on 4 vCPUs (AMD EPYC).", "Together these used 52 vCPU-seconds."]}}